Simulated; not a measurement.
{"formula": "Mg5Ag6Al", "space_group": "Immm", "property": "electric field gradients and quadrupole couplings", "method": {"name": "r²SCAN", "program": "dft", "known_error": "In our tests on 74 crystals, 83 quadrupole couplings of various elements lay typically 10% from the measured ones, and within 25% four times in five, though small ones can be far off."}, "notes": ["The gradients are for atoms at rest. Vzz is the tensor's principal value of largest size. A coupling is the size of eQVzz/h, for the isotope's tabulated quadrupole moment Q (Stone, IAEA, INDC(NDS)-0833, 2021). A site's number counts its element's sites in the structure's order."], "caution": "Some of these results are doubtful; see the notes after them.", "values": {"sites": {"Mg1": {"Vzz_1e21_V_per_m2": -0.4, "asymmetry": 0.62, "isotope": "25Mg", "quadrupole_coupling_size_MHz": 1.94, "highest_NQR_line_MHz": 0.547}, "Mg2": {"Vzz_1e21_V_per_m2": 0.16, "asymmetry": 0.84, "isotope": "25Mg", "quadrupole_coupling_size_MHz": 0.79, "highest_NQR_line_MHz": 0.214}, "Mg3": {"Vzz_1e21_V_per_m2": null}, "Ag1": {"Vzz_1e21_V_per_m2": -1.57, "asymmetry": 0.04}, "Ag2": {"Vzz_1e21_V_per_m2": null}, "Al": {"Vzz_1e21_V_per_m2": 0.27, "asymmetry": 0.72, "Vzz_axis": "along b", "isotope": "27Al", "quadrupole_coupling_size_MHz": 0.943, "highest_NQR_line_MHz": 0.261}}}, "structure": {"cell": {"a": 4.611, "b": 6.65, "c": 13.796}, "sites": [["Mg", "2a", 0, 0, 0], ["Mg", "4i", 0, 0, 0.328], ["Mg", "4j", 0.5, 0, 0.165], ["Ag", "4h", 0, 0.235, 0.5], ["Ag", "8l", 0, 0.2578, 0.1617], ["Al", "2d", 0.5, 0, 0.5]], "relaxed_in": "r²SCAN", "starting_structure": "a calculated one from the Alexandria database"}, "ground_state": {"method": "r²SCAN", "program": "dft", "energy_above_hull_meV_per_atom": 0, "magnetic_order": "none"}, "notes_on_the_results": {"notes": ["In 10²¹ V/m², Vzz comes out as +0.06 (asymmetry 0.47) at Mg3 and −0.87 (asymmetry 0.50) at Ag2. That isn't given as a value, since it changes much with the k-points.", "At Al, a coarser mesh of k-points changes the gradient by 20%.", "By Löwdin's projections, Al's p orbital along the axis of Vzz holds 1.06 electrons, and the two across it 1.10 each on average. These counts move charge from anions to cations, so they compare only between sites with like neighbours, and to about 0.03 electron. In our tests an imbalance of under 0.2 electron followed the gradient poorly.", "At Mg1, Mg2 and Ag1, a coarser mesh of k-points may change the gradient by up to a quarter, or by 0.04 × 10²¹ V/m² where it is small.", "Where the asymmetry is near 1, Vzz's sign and axis say little."]}, "run_times": {"this_property": ["r²SCAN single point with electric field gradients, 2 runs (12 atoms): 9 s (432 k-points) and 16 s (960 k-points) on 16 vCPUs (AMD EPYC).", "r²SCAN single point (12 atoms, 432 k-points): 12 s on 16 vCPUs (AMD EPYC).", "Together these used 9.9 vCPU-minutes."]}}